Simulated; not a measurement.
{"formula": "CsCuPu2S4", "space_group": "Cmcm", "property": "band gap", "method": {"name": "HSE06, without phonons or spin–orbit coupling", "program": "dft", "known_error": "We have no test on such magnets, and in our tests on four magnetic dioxides of actinides HSE06 missed the measured gap by 0.3 eV on average."}, "notes": ["The least direct gap is taken within one spin.", "HSE06 with spin–orbit coupling isn't set up here for magnets.", "Spin–orbit coupling, which is left out, splits a partly filled f shell, and may change this gap markedly.", "Coordinates of k are in the reciprocal axes of the conventional cell.", "The remaining notes are on the crystal's structure and ground state.", "A partly filled 5f shell has several states in r²SCAN, and a calculation can end in one that is up to 0.1 eV per atom above the lowest, with another gap and another ranking of the magnetic orders.", "r²SCAN puts the filled 5f levels of plutonium too high and the empty ones too low, so the real gap may be much wider than r²SCAN's.", "r²SCAN can choose the wrong magnetic order, or give one to a crystal that really has none."], "caution": "The crystal's structure or ground state is in some doubt; see the notes after the results.", "values": {"band_gap_eV": 1.0, "gap_type": "indirect", "valence_top_at": "Γ", "conduction_bottom_at": "zone-boundary point k = (0, 1, 0)", "least_direct_gap_eV": 1.31, "least_direct_gap_at": "zone-boundary point k = (0, 1, 0)", "band_gap_with_spin_orbit_eV": null}, "structure": {"cell": {"a": 4.063, "b": 14.421, "c": 13.909}, "sites": [["Cs", "4c", 0, 0.1049, 0.25], ["Cu", "4c", 0, 0.8318, 0.25], ["Pu", "8f", 0, 0.3676, 0.0584], ["S", "4a", 0, 0, 0], ["S", "4c", 0, 0.4166, 0.25], ["S", "8f", 0, 0.2536, 0.6081]], "relaxed_in": "r²SCAN", "starting_structure": "a calculated one from the Alexandria database"}, "ground_state": {"method": "r²SCAN", "program": "dft", "energy_above_hull_meV_per_atom": 0, "band_gap_eV": 0.08, "band_gap_with_spin_orbit_eV": 0.0, "magnetic_order": "ferromagnetic", "kind_of_order_is_decided_in_this_method": false}, "notes_on_the_results": {"notes": ["Both edges belong to the majority spin.", "The remaining notes are on the crystal's structure and ground state.", "The ground state's moments on plutonium are the spins alone, without the orbital moments that spin–orbit coupling brings. The real moments on plutonium, and their order, may be quite different, or they may vanish.", "The magnetic order is undecided, since the lowest states are too close to rank with confidence.", "The gap depends on the order: in r²SCAN and on the same k-points, another state, with opposed spins and no net moment, has a gap of 0.54 eV."]}, "run_times": {"this_property": ["HSE06 single point with band energies, 2 runs (16 atoms, 20 k-points, bands at 6 k-points, spin-polarised): 11 to 12 min each on 16 vCPUs.", "PBEsol+U single point, 2 runs (16 atoms, 10 k-points, spin-polarised): 39 to 73 s each on 4 vCPUs (Intel Xeon).", "PBEsol+U search for the lowest filling of the orbitals (16 atoms, 10 k-points, spin-polarised, light settings): 4.0 min on 4 vCPUs (Intel Xeon).", "Together these used 6.5 vCPU-hours."]}}